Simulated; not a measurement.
{"series": "Pt in the voids of amorphous Ta–Si–N with about 2.5 to 3 Ta to each Si", "what_changes": "the share of N", "about": "These values are gathered from the members' own records, and the series may have further members that aren't given here. A pair of members is compared in the methods that have both. The methods disagree on it if two put it in opposite orders, each by more than any stated margin, and it's otherwise too close to tell if one is within that margin. Signs are counted likewise. A percentage is null where the mean size is within the margin. Agreement between methods doesn't show that they're right.", "quantities": [{"quantity": "the mean solution energy of an extra atom that was put into a void, against its element, in eV", "methods_and_checks": ["Plane-wave PAW DFT, on paths that a learned potential proposed, in cells of 100 to 120 atoms that learned potentials quenched. The other methods are single points on them, and PBEsol's and RPBE's are scaled to their own volumes. This missed its check. It rests on three loose measurements of Cu's activation energy, with a mark of 25% on average. The last probably includes the energy of solution, and our mean top over the element is 58% under it. We found no value that we could use for amorphous Ta–N, Ta–Si–N, Ti–Si–N, W–N or a carbide. In 32 scored cases in metallic glasses the same barrier was on average 53% off, and too low in all. So these single hops' barriers and rates shouldn't be taken for those of long-range diffusion. No solution energy was checked. Sites differ, so in nitrides and carbides a case's mean solution energy has a standard error of about 0.24 eV (34% of its typical size), and its mean barrier one of 0.23 eV (18%). In other hosts those are 0.16 eV (26%) and 0.18 eV (16%)."]}, {"quantity": "the mean barrier of the lowest single hop that was found from where it came to rest, in eV", "methods_and_checks": ["Plane-wave PAW DFT, on paths that a learned potential proposed, in cells of 100 to 120 atoms that learned potentials quenched. The other methods are single points on them, and PBEsol's and RPBE's are scaled to their own volumes. This missed its check. It rests on three loose measurements of Cu's activation energy, with a mark of 25% on average. The last probably includes the energy of solution, and our mean top over the element is 58% under it. We found no value that we could use for amorphous Ta–N, Ta–Si–N, Ti–Si–N, W–N or a carbide. In 32 scored cases in metallic glasses the same barrier was on average 53% off, and too low in all. So these single hops' barriers and rates shouldn't be taken for those of long-range diffusion. No solution energy was checked. Sites differ, so in nitrides and carbides a case's mean solution energy has a standard error of about 0.24 eV (34% of its typical size), and its mean barrier one of 0.23 eV (18%). In other hosts those are 0.16 eV (26%) and 0.18 eV (16%)."], "members": [{"member": "amorphous Ta₇₅Si₂₅", "note": "In 1 of 6 places it took a host atom's site.", "r²SCAN": 1.17, "PBEsol": 1.14, "RPBE": 1.07}, {"member": "amorphous Ta₅₀Si₂₀N₃₀", "note": "In 3 of 6 places it took a host atom's site. Its record has doubts on 2 of 6 places.", "r²SCAN": 1.56, "PBEsol": 1.48, "RPBE": 1.44}, {"member": "amorphous Ta₃₆Si₁₄N₅₀", "note": "Its record has doubts on 3 of 6 places.", "r²SCAN": 1.25, "PBEsol": 1.16, "RPBE": 1.03}], "agreement": {"margin": 0.05, "all methods": {"on_each_member's_sign": {"agree": 3, "disagree": 0}, "on_each_pair's_order": {"agree": 2, "disagree": 0, "too_close_to_tell": 1}}, "PBEsol against r²SCAN": {"on_each_member's_sign": {"agree": 3, "disagree": 0}, "on_each_pair's_order": {"agree": 2, "disagree": 0, "too_close_to_tell": 1}, "mean_difference": -0.0667, "mean_absolute_difference_as_percent_of_the_mean_size": 5.0, "mean_absolute_difference_in_changes_between_members_as_percent_of_their_mean_size": 15.4}, "RPBE against r²SCAN": {"on_each_member's_sign": {"agree": 3, "disagree": 0}, "on_each_pair's_order": {"agree": 2, "disagree": 0, "too_close_to_tell": 1}, "mean_difference": -0.147, "mean_absolute_difference_as_percent_of_the_mean_size": 11.1, "mean_absolute_difference_in_changes_between_members_as_percent_of_their_mean_size": 30.8}}}, {"quantity": "the mean energy at that hop's top, against the guest's element, in eV", "methods_and_checks": ["Plane-wave PAW DFT, on paths that a learned potential proposed, in cells of 100 to 120 atoms that learned potentials quenched. The other methods are single points on them, and PBEsol's and RPBE's are scaled to their own volumes. This missed its check. It rests on three loose measurements of Cu's activation energy, with a mark of 25% on average. The last probably includes the energy of solution, and our mean top over the element is 58% under it. We found no value that we could use for amorphous Ta–N, Ta–Si–N, Ti–Si–N, W–N or a carbide. In 32 scored cases in metallic glasses the same barrier was on average 53% off, and too low in all. So these single hops' barriers and rates shouldn't be taken for those of long-range diffusion. No solution energy was checked. Sites differ, so in nitrides and carbides a case's mean solution energy has a standard error of about 0.24 eV (34% of its typical size), and its mean barrier one of 0.23 eV (18%). In other hosts those are 0.16 eV (26%) and 0.18 eV (16%)."], "members": [{"member": "amorphous Ta₇₅Si₂₅", "note": "In 1 of 6 places it took a host atom's site.", "r²SCAN": 1.01, "PBEsol": 0.99, "RPBE": 0.91}, {"member": "amorphous Ta₅₀Si₂₀N₃₀", "note": "In 3 of 6 places it took a host atom's site. Its record has doubts on 2 of 6 places.", "r²SCAN": 0.84, "PBEsol": 0.86, "RPBE": 0.83}, {"member": "amorphous Ta₃₆Si₁₄N₅₀"}]}]}